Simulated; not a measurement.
{"formula": "Cm2SCl4", "space_group": "C2/c", "property": "relaxed structure and formation energy", "method": {"name": "r²SCAN", "program": "dft", "known_error": "On compounds of Pa to Cm in our tests, with or without rVV10, it missed over 50 measured formation enthalpies by 0.07 to 0.08 eV per atom and 147 volumes by 2.2% on average."}, "notes": ["DFT took every step of the relaxation. No distortion of lower symmetry was looked for, except any that an order of spins or orbitals brings, so the crystal may be unstable against one.", "The values with spin–orbit coupling rest on a further run, with no atom moved and the spins started along c. All the others leave it out. With Pa to Cm we haven't tested the coupling's effect on the formation energy against measurement, and it can differ much between functionals and between programs.", "The hull is built from a list of measured and predicted phases of these elements, in the same method. Most of those were relaxed by a learned potential and then loosely by DFT, which in a few left the potential's cell as it was.", "In our tests the cohesive energies of Th to Cm missed by up to 1 eV per atom.", "The density takes Cm's mass number as 247.", "A label such as Cl1 counts that element's sites, in the structure's order.", "Our list of phases has no other structure of this formula, so none was compared.", "Nearly all the compounds of Cm from which the hull is built are copies of like elements' compounds, so a missing competing phase is likelier than usual.", "Curium has no stable isotope, so this crystal is radioactive.", "The gap of a halide in r²SCAN is typically 25 to 35% too narrow, by our tests.", "With spin–orbit coupling a gap in r²SCAN is usually too narrow, so it needn't be nearer the real one than the gap without.", "r²SCAN can choose the wrong magnetic order, or give one to a crystal that really has none."], "values": {"formation_energy_eV_per_atom": -2.488, "energy_above_hull_meV_per_atom": 4, "cohesive_energy_eV_per_atom": 4.73, "band_gap_eV": 3.24, "gap_is_direct": false, "least_direct_gap_eV": 3.27, "density_g_per_cm3": 6.43, "volume_Å3_per_atom": 24.63, "magnetic_order": "antiferromagnetic", "kind_of_order_is_decided_in_this_method": true, "net_moment_μB_per_formula_unit": 0.0, "formation_energy_with_spin_orbit_eV_per_atom": -2.463, "band_gap_with_spin_orbit_eV": 2.95, "dimensions_of_bonding": 3, "is_polar": false, "nearest_neighbours_Å": {"Cm–Cl": 2.78, "Cm–S": 2.79}, "neighbours": {"Cm": "6 Cl at 2.78 to 3.23 Å and 2 S at 2.79 Å", "S": "4 Cm at 2.79 Å", "Cl1": "3 Cm (2 at 2.78 and 1 at 3.23 Å, the nearest two 136° apart)", "Cl2": "3 Cm (1 at 2.80, 1 at 2.92 and 1 at 2.98 Å)"}, "lowest_mixture_of_other_formulas": [{"formula": "CmCl3", "space_group": "P6_3/m", "share_of_atoms": 0.571, "formation_energy_eV_per_atom": -2.553}, {"formula": "CmSCl", "space_group": "P2_1/c", "share_of_atoms": 0.429, "formation_energy_eV_per_atom": -2.41, "structure_is_by_analogy": true}], "energy_above_that_mixture_meV_per_atom": 4}, "structure": {"cell": {"a": 15.327, "b": 6.451, "c": 7.043, "beta": 98.03}, "sites": [["Cm", "8f", 0.1071, 0.2068, 0.0769], ["S", "4e", 0, 0.9356, 0.25], ["Cl", "8f", 0.0885, 0.3952, 0.4246], ["Cl", "8f", 0.2203, 0.0789, 0.8201]], "relaxed_in": "r²SCAN", "before_relaxation": {"source": "a guess, made by putting other elements into another crystal's structure, with its cell estimated from like compounds, by learned potentials and a fit to DFT's volumes", "space_group": "C2/c", "cell": {"a": 15.297, "b": 6.436, "c": 7.058, "beta": 98.11}, "sites": [["Cm", "8f", 0.1069, 0.2072, 0.0774], ["S", "4e", 0, 0.9365, 0.25], ["Cl", "8f", 0.0885, 0.3962, 0.4237], ["Cl", "8f", 0.2195, 0.0799, 0.8221]]}}, "notes_on_the_results": {"notes": ["Through its 2 S and 6 Cl, Cm shares a face with 1 Cm, edges with 5 Cm, and corners with 5 Cm.", "The formation energy is relative to antiferromagnetic distorted double hcp Cm, orthorhombic S₈ and Cl₂ molecules.", "The relaxed crystal is itself among the listed phases, one built by analogy with a form of Sm₂SCl₄.", "The band gap is indirect, from a point near k = (0, 0.42, 0) to Γ. The least direct gap lies at a point near k = (0, 0.38, 0). Here k is in the reciprocal axes of the conventional cell."]}, "run_times": {"relaxation_and_ground_state": ["r²SCAN single point, 8 runs (14 atoms, spin-polarised): from 19 s to 38 s (both of those: 18 k-points, light settings) on 4 vCPUs, summing to 3.9 min.", "r²SCAN single point, 10 runs (spin-polarised): from 16 s (28 atoms, 12 k-points, light settings) to 86 s (14 atoms, 120 k-points) on 16 vCPUs, summing to 5.1 min.", "r²SCAN relaxation (14 atoms, 30 k-points, spin-polarised, 4 steps): 47 s on 16 vCPUs (AMD EPYC).", "r²SCAN single point with band energies, 2 runs (14 atoms, 120 k-points, spin-polarised): 56 s (bands at 38 k-points) and 79 s (bands at 79 k-points) on 16 vCPUs (AMD EPYC).", "r²SCAN single point with band energies (14 atoms, 18 k-points, bands at 13 k-points, spin-polarised): 79 s on 4 vCPUs (AMD EPYC).", "r²SCAN+SOC single point with band energies, 2 runs (14 atoms, 18 k-points): 1.8 min (bands at 13 k-points) and 21 min (with a search for the band edges over many further k-points) on 16 vCPUs (AMD EPYC).", "Together these used 8.5 vCPU-hours."]}}